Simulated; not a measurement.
{"formula": "CuFeCr2O7", "space_group": "P1", "property": "Bader charges", "method": {"name": "r²SCAN+U (U = 3 eV on Cu, 2.5 eV on Fe and 1 eV on Cr), with Bader's analysis of the density", "program": "our DFT code", "known_error": "In our tests on over 100 crystals, our DFT code's and VASP's mean charges of an element differed by 0.01 e in the median, and by about 0.3 e at most, in perchlorates, where our DFT code's match a calculation with all the electrons."}, "notes": ["Sites are numbered by element in the order of the structure's list, and are given only where an element's atoms differ by 0.05 e or more.", "A Bader charge is not an oxidation state: in a salt it's usually smaller, and in an alloy it also counts how the atoms share the space.", "Our own script averages the atoms' charges, and gives any maximum of the density on a bond between two like atoms of a non-metal or metalloid to those atoms.", "The remaining notes are on the crystal's structure and ground state.", "In our tests on ten oxides and oxychlorides of divalent Cu, the gap in r²SCAN with a U missed measured ones by 0.4 eV on average, and was from 1.0 too narrow to 0.4 too wide.", "r²SCAN+U can choose the wrong magnetic order, or give one to a crystal that really has none.", "Where Cu is beyond divalent, the gap and the moments can be false: r²SCAN with a U gave both to LaCuO₃, whose films are paramagnetic metals (Wang et al., arXiv:2504.07369, 2025)."], "caution": "The crystal's structure or ground state is in some doubt; see the notes after the results.", "structure": {"cell": {"a": 4.988, "b": 5.245, "c": 5.285, "alpha": 105.17, "beta": 98.37, "gamma": 99.33}, "sites": [["Cu", "1a", 0, 0, 0], ["Fe", "1a", 0.0999, 0.5934, 0.3598], ["Cr", "1a", 0.4987, 0.4516, 0.8897], ["Cr", "1a", 0.7003, -0.0166, 0.4333], ["O", "1a", 0.2482, 0.3414, 0.0482], ["O", "1a", 0.3588, 0.585, 0.6672], ["O", "1a", 0.3493, 0.8724, 0.2856], ["O", "1a", 0.6387, 0.191, 0.7609], ["O", "1a", 0.787, 0.6969, 0.1069], ["O", "1a", 0.8799, 0.2259, 0.3157], ["O", "1a", 0.9189, 0.829, 0.6146]], "relaxed_in": "r²SCAN+U (U = 3 eV on Cu, 2.5 eV on Fe and 1 eV on Cr)", "starting_structure": "a calculated one from the Open Quantum Materials Database"}, "values": {"mean_charges_e": {"Cu": 1.25, "Fe": 1.96, "Cr": 2.1, "O": -1.06}, "charges_of_unlike_sites_e": {"Cr1": 2.14, "Cr2": 2.06, "O1": -1.04, "O2": -0.98, "O3": -1.1, "O4": -0.96, "O5": -1.14, "O6": -1.09, "O7": -1.09}, "mean_basin_volumes_Å3": {"Cu": 10.1, "Fe": 7.8, "Cr": 7.5, "O": 13.7}}, "ground_state": {"method": "r²SCAN+U", "program": "our DFT code", "energy_above_hull_meV_per_atom": 91, "magnetic_order": "ferrimagnetic"}, "notes_on_the_results": {"notes": ["The remaining notes are on the crystal's structure and ground state.", "The crystal's relaxation moved far from the starting structure."]}, "run_times": {"this_property": ["Our DFT code, r²SCAN+U single point with Bader charges (11 atoms, 336 k-points, spin-polarised): 88 s on 16 vCPUs (AMD EPYC)."]}}